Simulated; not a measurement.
{"series": "0.94 guests per nm² at the asymmetric 35.4° boundary (1 -4 1)/(-11 -4 5) (Σ27) of Al3Sc (L12)", "what_changes": "the guest", "about": "These values are gathered from the members' own records, and the series may have further members that aren't given here. A pair of members is compared in the methods that have both. The methods disagree on it if two put it in opposite orders, each by more than any stated margin, and it's otherwise too close to tell if one is within that margin. Signs are counted likewise. A percentage is null where the mean size is within the margin. Agreement between methods doesn't show that they're right.", "quantities": [{"quantity": "the added specific resistance at 300 K, in fΩ m²", "methods_and_checks": ["Plane-wave DFT, of one flat boundary in a small repeat, which r²SCAN relaxed from learned potentials' proposals. Clean, it has about 1.8 fΩ m² in r²SCAN. A resistance is from the Landauer transmission, and leaves out the perfect crystals' ballistic one. We found no usable measurement of what a known amount of an impurity adds to a boundary's resistance. On elemental metals' clean boundaries this method missed its lab check, as in earlier studies, since real polycrystals resisted up to several times as much. These energies haven't been compared with measurements."], "members": [{"member": "Al in place of Sc", "note": "The added resistance includes any change of the host's own form, which wasn't told apart from the guests' effect.", "r²SCAN": -0.129, "PBEsol": -0.122, "LAK": -0.129}, {"member": "Sc in place of Al", "note": "The added resistance includes any change of the host's own form, which wasn't told apart from the guests' effect.", "r²SCAN": 0.027, "PBEsol": 0.029, "LAK": 0.024}], "agreement": {"margin": 0.03, "all methods": {"on_each_member's_sign": {"agree": 1, "disagree": 0, "too_close_to_tell": 1}, "on_each_pair's_order": {"agree": 1, "disagree": 0}}, "PBEsol against r²SCAN": {"on_each_member's_sign": {"agree": 1, "disagree": 0, "too_close_to_tell": 1}, "on_each_pair's_order": {"agree": 1, "disagree": 0}, "mean_difference": 0.0045, "mean_absolute_difference_as_percent_of_the_mean_size": 5.8, "mean_absolute_difference_in_changes_between_members_as_percent_of_their_mean_size": 3.2}, "LAK against r²SCAN": {"on_each_member's_sign": {"agree": 1, "disagree": 0, "too_close_to_tell": 1}, "on_each_pair's_order": {"agree": 1, "disagree": 0}, "mean_difference": -0.0015, "mean_absolute_difference_as_percent_of_the_mean_size": 1.9, "mean_absolute_difference_in_changes_between_members_as_percent_of_their_mean_size": 1.9}}}, {"quantity": "the segregation energy from the bulk, in eV for each guest, which favours the boundary if negative", "methods_and_checks": ["Plane-wave DFT, of one flat boundary in a small repeat, which r²SCAN relaxed from learned potentials' proposals. Clean, it has about 1.8 fΩ m² in r²SCAN. A resistance is from the Landauer transmission, and leaves out the perfect crystals' ballistic one. We found no usable measurement of what a known amount of an impurity adds to a boundary's resistance. On elemental metals' clean boundaries this method missed its lab check, as in earlier studies, since real polycrystals resisted up to several times as much. These energies haven't been compared with measurements."], "members": [{"member": "Al in place of Sc", "note": "The added resistance includes any change of the host's own form, which wasn't told apart from the guests' effect.", "r²SCAN": -1.76, "PBEsol": -1.75, "RPBE": -1.53}, {"member": "Sc in place of Al", "note": "The added resistance includes any change of the host's own form, which wasn't told apart from the guests' effect.", "r²SCAN": -1.62, "PBEsol": -1.43, "RPBE": -1.37}], "agreement": {"margin": 0.1, "all methods": {"on_each_member's_sign": {"agree": 2, "disagree": 0}, "on_each_pair's_order": {"agree": 1, "disagree": 0}}, "PBEsol against r²SCAN": {"on_each_member's_sign": {"agree": 2, "disagree": 0}, "on_each_pair's_order": {"agree": 1, "disagree": 0}, "mean_difference": 0.1, "mean_absolute_difference_as_percent_of_the_mean_size": 5.9, "mean_absolute_difference_in_changes_between_members_as_percent_of_their_mean_size": 128.6}, "RPBE against r²SCAN": {"on_each_member's_sign": {"agree": 2, "disagree": 0}, "on_each_pair's_order": {"agree": 1, "disagree": 0}, "mean_difference": 0.24, "mean_absolute_difference_as_percent_of_the_mean_size": 14.2, "mean_absolute_difference_in_changes_between_members_as_percent_of_their_mean_size": 14.3}}}]}